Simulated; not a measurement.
{"formula": "WO3", "space_group": "P-42_1m", "property": "point defect", "of": {"defect": "Nb on W's site"}, "method": {"name": "r²SCAN supercell at one k-point, searched from several starting structures in PBEsol, relaxed in VASP, given its energies by single points in our DFT code, corrected for its size, and set against HSE06's band edges", "program": "VASP 6.6.1 for the supercells' structures, with our DFT code for their energies, our DFT code for the band edges and the permittivity, and pydefect 0.10.1 for the correction", "known_error": "Twenty-four acceptors' levels were 0.26 eV from measured ones on average, and mostly too deep; formation energies were 0.5 eV off for Schottky and Frenkel pairs, nearly all in halides, and a like calculation of neutral oxygen vacancies was 0.8 eV off. All those tests but the oxygen vacancies' had VASP's energies for the supercells, and not our DFT code's. The cells weren't relaxed again in our DFT code, which would usually change the energies only slightly."}, "notes": ["Charges from +3 to −1 were calculated, in a supercell of 64 atoms whose images lie 10.7 Å apart. There, at one mean-value k-point, away from Γ, VASP relaxed 14 defect structures with PBEsol, and then, with r²SCAN, the best at each charge that the defect held. A relaxation stops, often at its first step in the second functional, once it is predicted to gain under 4 meV more in the first or 8 meV in the second, and that gain is counted. One that runs out of steps may have up to 50 meV left. The size correction (after Kumagai and Oba) uses a static permittivity of 11 to 32 by axis.", "Where Nb has a partly filled d or f shell, its levels are less sure, since r²SCAN misplaces such a shell.", "The remaining notes are on the crystal's structure and ground state.", "The gap in r²SCAN is typically 20 to 30% too narrow, by our tests."], "caution": "Some of these results are doubtful; see the notes after them.", "structure": {"cell": {"a": 7.563, "c": 3.901}, "sites": [["W", "4e", 0.2309, 0.7309, 0.0599], ["O", "4e", 0.2437, 0.7437, 0.5093], ["O", "8f", 0.0057, 0.2509, 0.005]], "relaxed_in": "r²SCAN", "starting_structure": "a calculated one from the Materials Project"}, "values": {"host_band_gap_eV": 2.48, "stable_charges": null, "transition_levels": [{"charges": "+2/+1", "above_valence_band_eV": null, "below_conduction_band_eV": null}, {"charges": "+1/-1", "above_valence_band_eV": null, "below_conduction_band_eV": null}], "formation_energy_with_fermi_level_at_valence_band_top_eV": {"+2": null, "+1": null, "-1": 2.43}, "formation_energy_with_fermi_level_in_mid_gap_eV": 1.2, "growth_for_these_energies": {"favours_the_defect": "most", "chemical_potentials_from_elements_at_0_K_eV": {"Nb": -7.38, "W": -5.94}, "in_equilibrium_with": ["O₂ gas at 1000 K and 1 bar", "solid Nb₁₂WO₃₃ from the Materials Project"]}, "unpaired_electrons": {"+2": null, "+1": 0, "-1": 0}}, "ground_state": {"method": "r²SCAN", "program": "our DFT code", "energy_above_hull_meV_per_atom": 0, "magnetic_order": "none"}, "notes_on_the_results": {"notes": ["The perfect crystal gains by a distortion that a defect or a carrier set off in another calculation, so it is probably unstable at 0 K, and these numbers are for the undistorted form.", "Aligned by the mean electrostatic potential, HSE06's valence-band top lies 0.67 eV below r²SCAN's, and its conduction-band bottom 0.28 eV above r²SCAN's, whose gap is 1.52 eV with the supercell's settings. These values leave out spin–orbit coupling, which narrows the ground state's gap by 0.07 eV. Unless it is said below, a deep level stays put while those edges move, so its depth changes by that edge's shift.", "The formation energies and levels are from single points in our DFT code with r²SCAN, at the same k-point, on the structures that VASP relaxed: the perfect cell's and the defect's at charges of +3, +2, +1, 0 and −1. The elements' energies are our DFT code's too, as the chemical potentials are. The structures, the spins, the orbitals that decide which states count and the trapped hole's binding are VASP's. So are r²SCAN's own gap and band edges above.", "It isn't clear whether one of its orbitals shifts with a band edge from r²SCAN to HSE06, which leaves its level (+3/+2) unsettled.", "At a charge of −1, it has 6 O at 1.83 to 2.22 Å, where W had 6 O at 1.76 to 2.15 Å. At a charge of +2, with one unpaired electron and 87% of the atoms' spin on two O, it has 6 O at 1.86 to 2.20 Å, where W had 5 O at 1.76 to 2.01 Å, and lies 0.5 Å off the site, and one O atom has moved 1.5 Å off its site. At a charge of +3, it has 6 O at 1.85 to 2.18 Å, where W had 5 O at 1.76 to 2.01 Å, and lies 0.5 Å off the site, and one O atom has moved 1.5 Å off its site.", "These further numbers aren't settled. A state at a charge of 0 isn't counted, since a carrier might trap itself more deeply. At a charge of 0 the search for a trapped hole found one that is bound by 0.44 eV, but only 21% of it lies on its leading atom. The distortion that traps the hole costs 0.39 eV, so that its light would peak at 1.64 eV.", "The energy at a charge of +3 turns on whether one of its orbitals shifts with a band edge from r²SCAN to HSE06, so neither that nor its levels are settled. The closed shell at a charge of +1 came out unstable beside a stable open one, from whose structure it wasn't started. So a lower form or spin of it may have been missed, and its energy and levels aren't settled. A charge of 0 may be stable too, since there is only a bound on its energy. Whether a charge more positive than +2 is stable isn't known, since that turns on an energy that this method can't give.", "O₂ is taken as no richer than at 1000 K and 1 bar, and all else is at 0 K. With the Fermi level near enough to the valence-band top, or less than 0.04 eV below the conduction-band bottom, its energy is below zero, so it would form until it had pushed the Fermi level back.", "Its structure at a charge of +1 isn't described here, and may differ by bonds that are broken or made. This Nb has no valence electron left to give once the defect's charge is −1, so at +3 the further holes are on the host's atoms, some of which may have formed a new bond. Only the nearest neighbours are listed, so longer bonds may be left out. In such a compound of W, HSE06's gap may be too wide as well as too narrow, and the levels' depths err with it. The edges' error also passes into the formation energies of charged states, and of those with a shallow or localised carrier.", "Another form of this crystal is 4 meV per atom lower, so this one may be unstable to a distortion that this supercell can't hold.", "With two or more holes, this defect may have a lower structure than the search found, since two O atoms can then bond, and not every pair was tried. So the values that this is likeliest to change aren't given, and the others are for the structures that were found.", "At one or more charges, the potentials at the distant atoms, on which the correction for the supercell's size is aligned, disagree among themselves. So that correction is unusually uncertain there, and the values that it's likeliest to spoil aren't given."]}, "run_times": {"this_property": ["Our DFT code, r²SCAN single point, 7 runs: from 10 s (16 atoms, 54 k-points) to 59 s (64 atoms, 1 k-point, spin-polarised) on 4 vCPUs, summing to 3.6 min.", "Our DFT code, HSE06 single point with band energies (16 atoms, 54 k-points, bands at 1 k-point): 31 s on 16 vCPUs (AMD EPYC).", "Our DFT code, r²SCAN single point with band energies (16 atoms, 108 k-points, bands at 4 k-points): 14 s on 4 vCPUs (AMD EPYC).", "Our DFT code, r²SCAN DFPT Γ-point phonons, permittivity and Born charges with their ground state (16 atoms, 72 k-points, further k-points of its own for the field's response): 56 s on 16 vCPUs (AMD EPYC).", "pydefect, finite-size charge corrections, 24 runs: 2 to 3 s each on 4 vCPUs (AMD EPYC), summing to 53 s.", "Its runs, timed or not, include those on the perfect crystal, and any on an element, but not those behind its hull of competing phases."]}}